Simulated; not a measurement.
{"formula": "Ta0.25Au0.75", "space_group": "Im-3m", "property": "random alloy", "of": {"alloy": "Ta1-xAux", "x": 0.75}, "method": {"name": "r²SCAN on a special quasirandom cell of 60 atoms, at 0 K and without the entropy of mixing", "program": "The DFT code, and icet 4.0 for the arrangement", "known_error": "In our tests on six alloys of two metals, the mixing energy missed the measured or fitted one by 17 meV per atom on average, and by 48 in Cu–Au."}, "notes": ["Neither end member was found to have moments, and the cell was calculated without spin.", "The distances are means over each shared site's 8 nearest atoms in the structure that is given, and leave out any bond that the cell has formed since."], "caution": "Some of these results are doubtful; see the notes after them.", "structure": {"cell": {"a": 3.294}, "sites": [[{"Ta": 0.25, "Au": 0.75}, "2a", 0, 0, 0]], "relaxed_in": "r²SCAN", "starting_structure": "one between the relaxed Ta and Au, both begun in the structure of Ta, which is a measured one from the Crystallography Open Database"}, "values": {"mixing_energy_meV_per_atom": 6.8, "interaction_parameter_eV_per_shared_site": 0.036, "formation_energy_eV_per_atom": 0.021, "density_g_per_cm3": 18.3, "volume_Å3_per_atom": 17.51, "volume_above_vegards_law_percent": 0.8, "mean_lengths_of_the_given_structures_bonds_Å": {"Ta–Ta": 2.89, "Ta–Au": 2.89, "Au–Au": 2.92}}, "ground_state": {"method": "r²SCAN", "program": "dft", "energy_above_hull_meV_per_atom": 97}, "notes_on_the_results": {"notes": ["The cell didn't keep the structure that is given, since its atoms lie 0.41 Å (rms) from their sites and it was strained by 12%, so its values are those of a distorted form.", "Among measured and predicted phases the hull is of TaAu4 (I4/mmm) and Ta3Au2 (I4/mmm), and lies 90 meV per atom below the end members in this structure, from which the mixing energy is taken.", "The mixing energy takes the end members on their usual meshes, and would be 7.5 meV per atom with them on the cell's own k-points. In our tests on small cells of metals, the k-points left errors of up to 4 meV per atom in the mixing energy.", "The structure is the supercell's average, in Ta's symmetry, and the atoms lie up to 0.50 Å from its sites. A learned potential took the relaxation's first steps, and DFT finished it.", "The formation energy is relative to fcc Au and bcc Ta.", "Another structure of this formula, one from Alexandria in space group P4/mmm, lies 95 meV per atom below the crystal. That structure has a formation energy of −0.074 eV per atom and 17.5 Å³ per atom, and is listed with 4 atoms in its primitive cell. On its own mesh of k-points, that structure's gap is zero in r²SCAN."]}, "run_times": {"this_property": ["r²SCAN single point, 13 runs: from 1 s (1 atom, 15×15×15 k-mesh, light settings) to 43 s (1 atom, 6,000 k-points) on 4 vCPUs, summing to 90 s.", "r²SCAN single point (60 atoms, 100 k-points): 15 min on 16 vCPUs (AMD EPYC).", "r²SCAN relaxation, 6 runs (1 atom): from 3 s (13×13×13 k-mesh, 4 steps) to 15 s (23×23×23 k-mesh, 5 steps) on 4 vCPUs, summing to 46 s.", "r²SCAN relaxation (60 atoms, 48 k-points, 4 steps): 45 min on 16 vCPUs (AMD EPYC).", "r²SCAN single point with band energies, 2 runs (1 atom, 14×14×14 k-mesh, bands at 376 k-points): 2 s each on 4 vCPUs.", "r²SCAN single point with density of states (1 atom, 20×20×20 k-mesh): 2 s on 4 vCPUs (Intel Xeon).", "r²SCAN+SOC single point with density of states (1 atom, 20×20×20 k-mesh): 8 s on 4 vCPUs (Intel Xeon).", "The learned potential PET-MAD, first guess at the structure, which DFT may not use (1 atom): 11 s on 4 vCPUs (AMD EPYC).", "The learned potential PET-MAD, relaxations of the shaken end members, with the choice of their supercell (60 atoms): 42 s on 4 vCPUs (AMD EPYC).", "icet and the learned potential PET-MAD, search for a special quasirandom structure, and its relaxation to start DFT from (60 atoms): 60 s on 4 vCPUs (AMD EPYC).", "r²SCAN relaxation, unconverged (60 atoms, 48 k-points, 6 steps): 84 min on 16 vCPUs (AMD EPYC).", "Together these used 39 vCPU-hours.", "Of these, the runs added for a random alloy's supercell used 39 vCPU-hours.", "Its runs, timed or not, include those on its pure end members."]}}